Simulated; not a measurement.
{"formula": "BaCaGeSe4", "space_group": "P2_1/m", "property": "refractive index and optical absorption", "method": {"name": "r²SCAN+rVV10 by independent particles, moved to HSE06's gap, without excitons, local fields, phonons or spin–orbit coupling", "program": "dft", "known_error": "In our tests on 54 crystals with direct gaps over 1.2 eV, it missed the refractive index measured below the gap by 3% on average, while Abbe numbers were about a quarter too high, and absorption near the edge was often only half the measured."}, "notes": ["The onsets share the error of HSE06's gap. In our tests on 150 semiconductors to which it gave 1 to 4 eV, HSE06 missed the measured gap by 0.3 eV on average, and was up to about 1 eV too narrow in ionic ones.", "The remaining notes are on the crystal's structure and ground state.", "The gap in r²SCAN+rVV10 is typically 20 to 30% too narrow, by our tests."], "values": {"refractive_index_at_long_wavelengths": 2.4, "electronic_permittivity": 5.77, "refractive_index_at_589_nm": 2.56, "refractive_index_at_589_nm_by_polarisation": {"at 46° from a": 2.53, "at 29° from c": 2.57, "along b": 2.58}, "birefringence_at_long_wavelengths": 0.026, "birefringence_at_589_nm": 0.049, "abbe_number": null, "onset_of_direct_absorption_at_1_per_μm_eV": 2.6, "onset_above_band_gap_eV": 0.18, "onset_of_direct_absorption_at_10_per_μm_eV": 3.39, "direct_absorption_at_589_nm_per_μm": 0, "efficiency_of_an_ideal_solar_cell_0.5_μm_thick_by_direct_absorption_percent": 9.1}, "structure": {"cell": {"a": 6.888, "b": 7.008, "c": 8.628, "beta": 107.53}, "sites": [["Ba", "2e", 0.2515, 0.25, 0.0622], ["Ca", "2e", 0.2369, 0.25, 0.5585], ["Ge", "2e", 0.7802, 0.25, 0.6819], ["Se", "2e", 0.575, 0.25, 0.4137], ["Se", "2e", 0.5924, 0.25, 0.869], ["Se", "4f", 0.0062, 0.5088, 0.7316]], "relaxed_in": "r²SCAN+rVV10", "starting_structure": "a calculated one from the Alexandria database"}, "ground_state": {"method": "r²SCAN+rVV10", "program": "dft", "energy_above_hull_meV_per_atom": 31, "magnetic_order": "none"}, "notes_on_the_results": {"notes": ["Every transition is moved up by 0.53 eV, which makes the least direct gap 2.59 eV, as in HSE06. The band gap in HSE06 is 2.42 eV, and without phonons nothing is absorbed between the two.", "The transition across r²SCAN+rVV10's least direct gap, at Γ, is allowed: its Kane energy 2|p|²/m is 1.14 eV, as a mean over polarisations.", "Some polarisation reaches 1 per μm at 2.59 eV, and at 3.23 eV all of them do, a spread of 0.64 eV. The first polarisation lies along b and the last at 35° from c, 90° apart.", "Up to 10 eV, the mean ε₂, smoothed by 0.1 eV, has peaks of 3.5 at 4.0 eV and 11 at 6.5 eV.", "The mean index rises by 0.1812 from 656 to 486 nm, for an Abbe number of 8.6, which doesn't count, since the crystal absorbs at or near those wavelengths.", "Sunlight (AM1.5G) offers 7.2 mA/cm² above the band gap of 2.42 eV, of which a film 500 nm thick on a mirror, with no reflection at its front, absorbs 4.7 by direct transitions. With only the radiative loss of a perfect absorber with that gap, a film's efficiency would be 9.1%."]}, "run_times": {"this_property": ["HSE06 single point with band energies (14 atoms, 24 k-points, bands at 2 k-points): 34 s on 16 vCPUs (AMD EPYC).", "r²SCAN+rVV10 single point with independent-particle optics, 2 runs (14 atoms, 48 k-points): 48 s (1 k-point for the optics, 46 empty bands) and 18 min (91 empty bands, k·p interpolation between the k-points) on 4 vCPUs (AMD EPYC).", "Together these used 85 vCPU-minutes."]}}